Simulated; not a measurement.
{"formula": "TlIn3F10", "space_group": "Pmma", "property": "effective masses", "method": {"name": "r²SCAN without spin–orbit coupling or phonons, as the bare bands' conductivity masses, averaged over each edge's carriers at 300 K", "program": "The DFT code and BoltzTraP2 26.3.1", "known_error": "We have no test on bands as narrow as its holes', whose masses depend strongly on the functional, and whose real carriers often hop as small polarons, while in our tests the electrons' masses of 12 semiconductors were 8% off HSE06's."}, "notes": ["A carrier's mass is the harmonic mean over directions.", "The distance to the next band is the least at one k-point, among the states within 0.1 eV of the edge.", "Values are capped at 50 mₑ. A heavier mass is only rough, and the interpolation's noise can make it far too light.", "The remaining notes are on the crystal's structure and ground state.", "Without spin–orbit coupling, the gap in r²SCAN of a halide of Tl or Pb is typically about 10% too narrow."], "structure": {"cell": {"a": 7.984, "b": 7.806, "c": 6.648}, "sites": [["Tl", "2e", 0.25, 0, 0.0098], ["In", "2b", 0, 0.5, 0], ["In", "4h", 0, 0.2302, 0.5], ["F", "2d", 0, 0.5, 0.5], ["F", "2f", 0.25, 0.5, 0.9034], ["F", "4i", 0.0425, 0, 0.3242], ["F", "4k", 0.25, 0.2181, 0.5869], ["F", "8l", 0.0608, 0.3017, 0.1948]], "relaxed_in": "r²SCAN", "starting_structure": "a calculated one from the Materials Cloud three-dimensional crystals database, as copied in the data set Massive Atomic Diversity"}, "values": {"electron_mass_mₑ": 1.1, "electron_masses_by_direction_mₑ": {"along a": 0.69, "along c": 1.4, "along b": 2.0}, "electron_density_of_states_mass_mₑ": 1.3, "effective_density_of_conduction_states_at_300_K_per_cm3": 3.5e+19, "conduction_bottom_at": "Γ", "distance_to_the_next_conduction_band_eV": 1.08, "hole_mass_mₑ": 6.2, "hole_masses_by_direction_mₑ": {"along a": 2.8, "along c": 8.3, "along b": "over 50"}, "hole_density_of_states_mass_mₑ": 9.8, "effective_density_of_valence_states_at_300_K_per_cm3": 7.7e+20, "valence_top_at": "Γ", "distance_to_the_next_valence_band_eV": 0.0}, "ground_state": {"method": "r²SCAN", "program": "dft", "energy_above_hull_meV_per_atom": 0, "magnetic_order": "none"}, "notes_on_the_results": {"notes": ["Holes, whose edge lies at Γ: 2.79 mₑ along a, 8.32 along c and 400 along b, with a harmonic mean of 6.23. Their density-of-states mass, with all bands and valleys, is 9.77 mₑ. At the edge's own wavevector, the next band lies 0.89 eV lower. Among the states within 0.1 eV of the edge, that vertical distance falls to zero."]}, "run_times": {"this_property": ["r²SCAN single point with band energies, 6 runs (28 atoms, 24 k-points): from 8 s (bands at 15 k-points) to 40 s (bands at 320 k-points) on 16 vCPUs (AMD EPYC), summing to 2.5 min.", "BoltzTraP2, band interpolation and Boltzmann transport (28 atoms, 3 bands, 451 irreducible k-points): 12 s on 4 vCPUs (AMD EPYC).", "Together these used 42 vCPU-minutes."]}}